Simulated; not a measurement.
{"formula": "C10H6N2S2", "space_group": "C2/c", "property": "electric field gradients and quadrupole couplings", "method": {"name": "r²SCAN+rVV10", "program": "dft", "known_error": "In our tests on 74 crystals, 83 quadrupole couplings of various elements lay typically 10% from the measured ones, and within 25% four times in five, though small ones can be far off."}, "notes": ["The gradients are for atoms at rest. Vzz is the tensor's principal value of largest size. A coupling is the size of eQVzz/h, for the isotope's tabulated quadrupole moment Q (Stone, IAEA, INDC(NDS)-0833, 2021). A site's number counts its element's sites in the structure's order.", "Our tests had no ²H, and no ¹⁴N in a molecule. Where water or a CH₃, NH₃ or NH₄ group turns, a measured coupling is an average, and can be far smaller."], "caution": "The crystal's structure or ground state is in some doubt; see the notes after the results.", "values": {"sites": {"C1": {"Vzz_1e21_V_per_m2": 2.76, "asymmetry": 0.34}, "C2": {"Vzz_1e21_V_per_m2": -2.4, "asymmetry": 0.15}, "C3": {"Vzz_1e21_V_per_m2": 2.84, "asymmetry": 0.19}, "C4": {"Vzz_1e21_V_per_m2": 2.88, "asymmetry": 0.58}, "C5": {"Vzz_1e21_V_per_m2": 3.1, "asymmetry": 0.6}, "H1": {"Vzz_1e21_V_per_m2": 2.88, "asymmetry": 0.06, "isotope": "2H", "quadrupole_coupling_size_MHz": 0.199, "highest_NQR_line_MHz": 0.152}, "H2": {"Vzz_1e21_V_per_m2": 2.64, "asymmetry": 0.09, "isotope": "2H", "quadrupole_coupling_size_MHz": 0.182, "highest_NQR_line_MHz": 0.141}, "H3": {"Vzz_1e21_V_per_m2": 2.75, "asymmetry": 0.08, "isotope": "2H", "quadrupole_coupling_size_MHz": 0.19, "highest_NQR_line_MHz": 0.146}, "N": {"Vzz_1e21_V_per_m2": -9.81, "asymmetry": 0.34, "Vzz_axis": "at 58° to its shortest bond (to C)", "isotope": "14N", "quadrupole_coupling_size_MHz": 4.85, "highest_NQR_line_MHz": 4.05}, "S": {"Vzz_1e21_V_per_m2": -28.3, "asymmetry": 0.62, "isotope": "33S", "quadrupole_coupling_size_MHz": 47.5, "highest_NQR_line_MHz": 25.2}}}, "structure": {"cell": {"a": 12.199, "b": 7.239, "c": 10.219, "beta": 106.91}, "sites": [["C", "8f", 0.0432, 0.0195, 0.2126], ["C", "8f", 0.0672, 0.1768, 0.1449], ["C", "8f", 0.1066, 0.1387, 0.7053], ["C", "8f", 0.1475, 0.1661, 0.0723], ["C", "8f", 0.1841, 0.1371, 0.6291], ["H", "8f", 0.0965, 0.2633, 0.7593], ["H", "8f", 0.1668, 0.2891, 0.0219], ["H", "8f", 0.2321, 0.261, 0.6211], ["N", "8f", 0.2044, 0.012, 0.0625], ["S", "8f", 0.0066, 0.3852, 0.353]], "relaxed_in": "r²SCAN+rVV10", "starting_structure": "a measured one from the Crystallography Open Database"}, "ground_state": {"method": "r²SCAN+rVV10", "program": "dft", "energy_above_hull_meV_per_atom": 256, "magnetic_order": "none"}, "notes_on_the_results": {"notes": ["By Löwdin's projections, N's p orbital along the axis of Vzz holds 1.62 electrons, and the two across it 1.14 each on average. These counts move charge from anions to cations, so they compare only between sites with like neighbours, and to about 0.03 electron. In our tests such counts followed large changes of a gradient, but not always those of about 10%.", "The remaining notes are on the crystal's structure and ground state.", "In our tests on crystals of molecules, so narrow a gap in r²SCAN+rVV10 was typically 25 to 40% narrower than HSE06's, which may itself be too narrow."]}, "run_times": {"this_property": ["r²SCAN+rVV10 single point with electric field gradients (40 atoms, 96 k-points): 12 s on 16 vCPUs (Intel Xeon).", "r²SCAN+rVV10 single point (40 atoms, 96 k-points): 18 s on 16 vCPUs (Intel Xeon).", "Together these used 8.0 vCPU-minutes."]}}